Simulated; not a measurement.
{"series": "Knocking Ti, kicked with all its shared ligands, off bare TiN(100), along the normal, after a modification (N replaced by 2 O)", "what_changes": "the coverage, and with it the site", "about": "These values are gathered from the members' own records, and the series may have further members that aren't given here. A pair of members is compared in the methods that have both. The methods disagree on it if two put it in opposite orders, each by more than any stated margin, and it's otherwise too close to tell if one is within that margin. Signs are counted likewise. A percentage is null where the mean size is within the margin. Agreement between methods doesn't show that they're right.", "quantities": [{"quantity": "the least kick that takes it off, in eV", "methods_and_checks": ["Molecular dynamics in r²SCAN in VASP, on few k-points, with each threshold found to within 3%. Where surfaces are compared, each has one site, chosen for its few bonds to the host, and beside a foreign atom if any is. It needn't be the easiest site. A group's atoms all get the same velocity, and the threshold for a recoil of just one of them could be quite different. A sample was searched again in other functionals. Three thresholds in r²SCAN were checked against electron-beam damage. A threshold's largest part is the energy to free an atom, which was checked by 24 elements' cohesive energies, without zero-point or spin–orbit terms. In r²SCAN those are a mean of 0.36 eV (6%) off, and the differences between elements 0.51 eV (25%), of which 94% have the right sign. The three thresholds meet the marks that were set beforehand, and those differences miss theirs, of 20%. Neither check has a surface of this sort, so it's unchecked."], "members": [{"member": "1 in the cell, or 1.4 per nm²: TiO₂ from atom 48, with 8 bonds to N and Ti", "note": "After a weaker kick it comes back while moving fast sideways, and might then bounce off.", "r²SCAN": 12.5}, {"member": "2 in the cell, or 2.8 per nm²: TiO₃ from atom 49, with 11 bonds to N and Ti", "r²SCAN": 19.0}, {"member": "4 in the cell, or 5.6 per nm²: TiO₄ from atom 53, with 5 bonds to N and Ti", "note": "TiO₃ leaves.", "r²SCAN": 22.9}, {"member": "6 in the cell, or 8.4 per nm²: TiO₃ from atom 50, with 5 bonds to O and Ti", "r²SCAN": 28.0}]}, {"quantity": "the frozen removal energy, in eV", "methods_and_checks": ["In VASP, on few k-points. The energy to take the kicked atoms far away with every atom frozen, theirs and the slab's, as single points on the r²SCAN structure. The slab and the free atoms are each neutral, and each the lowest that a few starting spins led to. The other methods start from r²SCAN's electronic states, and only rVV10 has long-range dispersion. Nothing relaxes, so it's more than a desorption energy. It can't be measured."], "members": [{"member": "1 in the cell, or 1.4 per nm²: TiO₂ from atom 48, with 8 bonds to N and Ti", "r²SCAN": 11.78, "r²SCAN+rVV10": 12.19, "PBEsol": 11.71, "RPBE": 9.76}, {"member": "2 in the cell, or 2.8 per nm²: TiO₃ from atom 49, with 11 bonds to N and Ti", "r²SCAN": 16.07, "r²SCAN+rVV10": 16.61, "PBEsol": 16.31, "RPBE": 13.58}, {"member": "4 in the cell, or 5.6 per nm²: TiO₄ from atom 53, with 5 bonds to N and Ti", "r²SCAN": 20.48, "r²SCAN+rVV10": 20.88, "PBEsol": 20.73, "RPBE": 18.23}, {"member": "6 in the cell, or 8.4 per nm²: TiO₃ from atom 50, with 5 bonds to O and Ti", "r²SCAN": 17.26, "r²SCAN+rVV10": 17.65, "PBEsol": 17.48, "RPBE": 15.24}], "agreement": {"margin": 0.1, "all methods": {"on_each_member's_sign": {"agree": 4, "disagree": 0}, "on_each_pair's_order": {"agree": 6, "disagree": 0}}, "r²SCAN+rVV10 against r²SCAN": {"on_each_member's_sign": {"agree": 4, "disagree": 0}, "on_each_pair's_order": {"agree": 6, "disagree": 0}, "mean_difference": 0.435, "mean_absolute_difference_as_percent_of_the_mean_size": 2.7, "mean_absolute_difference_in_changes_between_members_as_percent_of_their_mean_size": 1.7}, "PBEsol against r²SCAN": {"on_each_member's_sign": {"agree": 4, "disagree": 0}, "on_each_pair's_order": {"agree": 6, "disagree": 0}, "mean_difference": 0.16, "mean_absolute_difference_as_percent_of_the_mean_size": 1.2, "mean_absolute_difference_in_changes_between_members_as_percent_of_their_mean_size": 3.6}, "RPBE against r²SCAN": {"on_each_member's_sign": {"agree": 4, "disagree": 0}, "on_each_pair's_order": {"agree": 6, "disagree": 0}, "mean_difference": -2.2, "mean_absolute_difference_as_percent_of_the_mean_size": 13.4, "mean_absolute_difference_in_changes_between_members_as_percent_of_their_mean_size": 6.0}}}]}